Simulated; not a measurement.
{"formula": "VFe2Pd8", "space_group": "C2/m", "property": "magnetic ground state among collinear orders", "method": {"name": "r²SCAN", "program": "dft", "known_error": "On metals of V to Ni other than oxides and halides in our tests, it told rightly whether a magnet has a net moment or is an antiferromagnet in 82 of 96, made strong magnets' net moments 14% too large on average, and gave moments to 13 of 22 that have no magnetic order. Its competing phases and elements may have used any of our builds. Put on one zero, their energies agreed within 0.13 meV per atom in nine of ten, but about one magnetic run in fifty ended in another state."}, "notes": ["The moments are spins alone, and a site's is that within a sphere whose radius is about 0.4 of its atom's shortest bond.", "A label such as Pd1 counts that element's sites, in the structure's order.", "Moments that are too large can reverse the polarisation's sign, as they do in iron.", "r²SCAN puts the magnetic metals Cr, Fe and Co too low in energy beside many of their compounds, so one that has been made can seem unstable, most of all where that element is among its competing phases.", "In our tests r²SCAN made most magnetic metals' net moments too large, a few by over half. A weak moment can be several times too large, and even a large one may not be real."], "caution": "Some of these results are doubtful; see the notes after them.", "structure": {"cell": {"a": 13.781, "b": 3.924, "c": 6.161, "beta": 107.28}, "sites": [["V", "2a", 0, 0, 0], ["Fe", "4i", 0.277, 0, 0.3507], ["Pd", "4i", 0.0992, 0, 0.4558], ["Pd", "4i", 0.1799, 0, 0.9175], ["Pd", "4i", 0.356, 0, 0.7993], ["Pd", "4i", 0.456, 0, 0.2675]], "relaxed_in": "r²SCAN", "starting_structure": "a calculated one from the Alexandria database"}, "values": {"magnetic_order": "ferrimagnetic", "kind_of_order_is_decided_in_this_method": true, "net_moment_μB_per_formula_unit": 5.87, "magnetisation_T": 0.43, "site_moments_μB": {"V": -1.98, "Fe": 3.45, "Pd1": 0.21, "Pd2": 0.21, "Pd3": 0.22, "Pd4": 0.15}, "spin_polarisation_at_fermi_level_percent": -59, "list_of_orders": [{"order": "the ground state's order (spins opposed in none of the Fe–Fe pairs at 2.92 Å, all of the Fe–V pairs at 3.81 Å and none of the Fe–Fe pairs at 4.60 Å)", "energy_meV_per_magnetic_atom": -80}, {"order": "spins opposed in all of the Fe–Fe pairs at 2.92 Å, none of the Fe–V pairs at 3.81 Å and all of the Fe–Fe pairs at 4.60 Å", "energy_meV_per_magnetic_atom": -28}, {"order": "parallel spins (1.6 μB on V)", "energy_meV_per_magnetic_atom": 0}]}, "ground_state": {"method": "r²SCAN", "program": "dft", "energy_above_hull_meV_per_atom": 19}, "notes_on_the_results": {"notes": ["By their coarse meshes of k-points, the list's energies can be several meV off.", "The polarisation is averaged over about 0.1 eV, and is negative since it favours the minority spin.", "Spins are parallel out to 2.93 Å, and opposed in all of the Fe–V pairs at 3.79 Å and in none of the Fe–Fe pairs at 3.92 Å.", "This is the lowest state found from 14 collinear starts. The list's distances and energies, per V or Fe atom, are from rougher runs with fewer k-points, on the structure relaxed from parallel spins. With the two compared states relaxed and with the full k-points, this state lies 84 meV per V or Fe atom below parallel spins. The list leaves out further states, from +1.6 up."]}}